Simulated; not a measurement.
{"formula": "Y2WO6", "space_group": "P2_12_12_1", "property": "electric field gradients and quadrupole couplings", "method": {"name": "r²SCAN", "program": "dft", "known_error": "In our tests on 74 crystals, 83 quadrupole couplings of various elements lay typically 10% from the measured ones, and within 25% four times in five, though small ones can be far off."}, "notes": ["The gradients are for atoms at rest. Vzz is the tensor's principal value of largest size. A coupling is the size of eQVzz/h, for the isotope's tabulated quadrupole moment Q (Stone, IAEA, INDC(NDS)-0833, 2021). A site's number counts its element's sites in the structure's order.", "Spin–orbit coupling is left out, which can move the gradients at and beside W. In our tests it moved some heavy elements' by next to nothing, and Bi's in Bi₂Se₃ by over half.", "We haven't compared a gradient at W1 and W2 with measurement, so the known error doesn't cover it.", "The remaining notes are on the crystal's structure and ground state.", "A real form can lie above another if it is made at high pressure or temperature. DFT can also misrank two forms, as r²SCAN puts rutile above anatase, and hcp Co above bcc.", "In a wide-gap oxide of Ti, V, Nb, Ta, Mo or W, the gap in r²SCAN is typically 0 to 15% below the measured edge of absorption, by our tests."], "caution": "Some of these results are doubtful; see the notes after them.", "values": {"sites": {"Y1": {"Vzz_1e21_V_per_m2": 6.56, "asymmetry": 0.22}, "Y2": {"Vzz_1e21_V_per_m2": 3.56, "asymmetry": 0.56}, "Y3": {"Vzz_1e21_V_per_m2": -6.77, "asymmetry": 0.97}, "Y4": {"Vzz_1e21_V_per_m2": 3.31, "asymmetry": 0.46}, "W1": {"Vzz_1e21_V_per_m2": -16.2, "asymmetry": 0.67}, "W2": {"Vzz_1e21_V_per_m2": 15.6, "asymmetry": 0.67}, "O1": {"Vzz_1e21_V_per_m2": -1.88, "asymmetry": 0.34, "Vzz_axis": "at 34° to its shortest bond (to W)", "isotope": "17O", "quadrupole_coupling_size_MHz": 1.16, "highest_NQR_line_MHz": 0.341}, "O2": {"Vzz_1e21_V_per_m2": -2.64, "asymmetry": 0.04, "Vzz_axis": "at 78° to its shortest bond (to W)", "isotope": "17O", "quadrupole_coupling_size_MHz": 1.64, "highest_NQR_line_MHz": 0.49}, "O3": {"Vzz_1e21_V_per_m2": -1.25, "asymmetry": 0.37, "Vzz_axis": "at 71° to its shortest bond (to W)", "isotope": "17O", "quadrupole_coupling_size_MHz": 0.771, "highest_NQR_line_MHz": 0.225}, "O4": {"Vzz_1e21_V_per_m2": -3.82, "asymmetry": 0.74, "Vzz_axis": "at 86° to its shortest bond (to W)", "isotope": "17O", "quadrupole_coupling_size_MHz": 2.36, "highest_NQR_line_MHz": 0.652}, "O5": {"Vzz_1e21_V_per_m2": 3.02, "asymmetry": 0.32, "Vzz_axis": "at 18° to its shortest bond (to W)", "isotope": "17O", "quadrupole_coupling_size_MHz": 1.87, "highest_NQR_line_MHz": 0.549}, "O6": {"Vzz_1e21_V_per_m2": 3.1, "asymmetry": 0.22, "Vzz_axis": "at 16° to its shortest bond (to W)", "isotope": "17O", "quadrupole_coupling_size_MHz": 1.92, "highest_NQR_line_MHz": 0.57}, "O7": {"Vzz_1e21_V_per_m2": -3.73, "asymmetry": 0.25, "Vzz_axis": "at 89° to its shortest bond (to W)", "isotope": "17O", "quadrupole_coupling_size_MHz": 2.31, "highest_NQR_line_MHz": 0.685}, "O8": {"Vzz_1e21_V_per_m2": -2.52, "asymmetry": 0.78, "Vzz_axis": "at 86° to its shortest bond (to W)", "isotope": "17O", "quadrupole_coupling_size_MHz": 1.56, "highest_NQR_line_MHz": 0.428}, "O9": {"Vzz_1e21_V_per_m2": -2.27, "asymmetry": 0.82, "Vzz_axis": "at 77° to its shortest bond (to W)", "isotope": "17O", "quadrupole_coupling_size_MHz": 1.41, "highest_NQR_line_MHz": 0.383}, "O10": {"Vzz_1e21_V_per_m2": -2.44, "asymmetry": 0.09, "Vzz_axis": "at 65° to its shortest bond (to W)", "isotope": "17O", "quadrupole_coupling_size_MHz": 1.51, "highest_NQR_line_MHz": 0.453}, "O11": {"Vzz_1e21_V_per_m2": 2.22, "asymmetry": 0.42, "Vzz_axis": "at 22° to its shortest bond (to W)", "isotope": "17O", "quadrupole_coupling_size_MHz": 1.37, "highest_NQR_line_MHz": 0.399}, "O12": {"Vzz_1e21_V_per_m2": 2.11, "asymmetry": 0.91, "Vzz_axis": "at 31° to its shortest bond (to W)", "isotope": "17O", "quadrupole_coupling_size_MHz": 1.3, "highest_NQR_line_MHz": 0.35}}}, "structure": {"cell": {"a": 5.231, "b": 8.58, "c": 20.807}, "sites": [["Y", "4a", 0.0083, 0.2478, 0.3006], ["Y", "4a", 0.0397, 0.7447, 0.932], ["Y", "4a", 0.0426, 0.0859, 0.0652], ["Y", "4a", 0.0886, 0.1041, 0.8347], ["W", "4a", 0.0142, 0.4773, 0.811], ["W", "4a", 0.0674, 0.4812, 0.0569], ["O", "4a", 0.1228, 0.8266, 0.6331], ["O", "4a", 0.1025, 0.8171, 0.4014], ["O", "4a", 0.179, 0.6218, 0.753], ["O", "4a", 0.1786, 0.1092, 0.3804], ["O", "4a", 0.1851, 0.0456, 0.502], ["O", "4a", 0.2074, 0.4517, 0.6212], ["O", "4a", 0.2139, 0.3793, 0.5025], ["O", "4a", 0.2081, 0.1263, 0.6407], ["O", "4a", 0.2262, 0.3181, 0.7784], ["O", "4a", 0.2407, 0.3249, 0.016], ["O", "4a", 0.2279, 0.4455, 0.3711], ["O", "4a", 0.2456, 0.0283, 0.2503]], "relaxed_in": "r²SCAN", "starting_structure": "a measured one from the Crystallography Open Database"}, "ground_state": {"method": "r²SCAN", "program": "dft", "energy_above_hull_meV_per_atom": 25, "magnetic_order": "none"}, "notes_on_the_results": {"notes": ["By Löwdin's projections, O4's p orbital along the axis of Vzz holds 1.72 electrons, and the two across it 1.66 each on average; O6's p orbital along the axis of Vzz holds 1.58 electrons, and the two across it 1.68 each on average; O7's p orbital along the axis of Vzz holds 1.71 electrons, and the two across it 1.65 each on average. These counts move charge from anions to cations, so they compare only between sites with like neighbours, and to about 0.03 electron. In our tests an imbalance of under 0.2 electron followed the gradient poorly.", "Where the asymmetry is near 1, Vzz's sign and axis say little.", "The remaining notes are on the crystal's structure and ground state.", "The crystal lies 25 meV per atom above another structure of this formula, one from the Materials Project in space group P2/c."]}, "run_times": {"this_property": ["r²SCAN single point with electric field gradients (72 atoms, 48 k-points): 70 s on 16 vCPUs (AMD EPYC).", "r²SCAN single point (72 atoms, 48 k-points): 97 s on 16 vCPUs (AMD EPYC).", "Together these used 45 vCPU-minutes."]}}